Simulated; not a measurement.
{"formula": "MgCd3Te4", "space_group": "Amm2", "property": "point defect", "of": {"defect": "interstitial Cd"}, "method": {"name": "HSE06 supercell at one k-point, with the atoms held where r²SCAN+rVV10 left them after a search in PBEsol, and corrected for its size", "program": "VASP 6.6.1, with our DFT code for the band gap and the permittivities, and pydefect 0.10.1 for the correction", "known_error": "This sort of defect wasn't checked systematically, but donors' levels deeper than 0.1 eV were 0.3 eV from measured ones on average, and anion vacancies' 0.5 eV."}, "notes": ["Charges from +2 to 0 were calculated, in a supercell of 48 atoms whose images lie 12.2 Å apart. There, at one mean-value k-point, away from Γ, VASP relaxed 17 defect structures with PBEsol, and then, with r²SCAN+rVV10, the best at each charge that the defect held. A relaxation stops, often at its first step in the second functional, once it is predicted to gain under 4 meV more in the first or 8 meV in the second, and that gain is counted. One that runs out of steps may have up to 50 meV left. The size correction (after Kumagai and Oba) uses a static permittivity of 9.5.", "Only its likeliest places were calculated, so a lower one may have been missed. Only the nearest neighbours are listed, so longer bonds may be left out.", "Each charge's spin was chosen in PBEsol, at a k-point that splits degenerate levels, so a higher one may be the true one.", "The remaining notes are on the crystal's structure and ground state.", "The gap in r²SCAN+rVV10 is typically 20 to 30% too narrow, by our tests.", "With spin–orbit coupling a gap in r²SCAN+rVV10 is usually too narrow, so it needn't be nearer the real one than the gap without."], "values": {"host_band_gap_eV": 1.92, "stable_charges": [2, 0], "further_charges_may_be_stable": true, "transition_levels": [{"charges": "+2/0", "above_valence_band_eV": 1.61, "below_conduction_band_eV": 0.3}]}, "structure": {"cell": {"a": 4.596, "b": 9.184, "c": 12.992}, "sites": [["Mg", "2a", 0, 0, 0], ["Cd", "2a", 0, 0, 0.498], ["Cd", "4e", 0.5, 0.2488, 0.249], ["Te", "2b", 0.5, 0, 0.1212], ["Te", "2b", 0.5, 0, 0.6239], ["Te", "4d", 0, 0.247, 0.8752]], "relaxed_in": "r²SCAN+rVV10", "starting_structure": "a calculated one, made by putting other elements into a structure from the Materials Project or the Crystallography Open Database and relaxing it with the learned potential PET-OMat"}, "ground_state": {"method": "r²SCAN+rVV10", "program": "our DFT code", "energy_above_hull_meV_per_atom": 2, "magnetic_order": "none"}, "notes_on_the_results": {"notes": ["VASP then ran HSE06 on six of the defect's structures and on the perfect cell, with the atoms held. Those are the states that were stable in r²SCAN or might become so, and the hybrid hasn't tested any other charge. The valence-band top is the perfect cell's highest level, moved by r²SCAN's step from its k-point to the true top, and the gap of 1.9 eV is HSE06's by our DFT code. These values leave out spin–orbit coupling, which narrows the ground state's gap by 0.25 eV.", "As the Fermi level rises through the gap, the defect's charge goes from +2 to 0. (+2/0) lies 1.61 eV above the valence-band top and 0.30 eV below the conduction-band bottom. It takes more than one electron at once (negative U), and there the charge +1 lies 0.14 eV higher. No negative state was found to be stable in the gap.", "Counting from the valence-band top, the study from r²SCAN+rVV10's energies, in the same gap, has (+2/0) at 1.48 eV.", "At a charge of +2, it has 4 Te at 2.79 to 2.91 Å and 1 Mg at 3.38 Å, and one Mg atom has moved 3.3 Å away from it. At a charge of 0, it has 2 Mg at 2.85 Å, 2 Cd at 2.94 Å and 6 Te at 3.30 to 3.36 Å.", "No run was made at a negative charge, since the search stops where PBEsol shows no level of the defect's own for more electrons, so such a state isn't ruled out. At charges of +2 and 0, seven of the structures began with this Cd exchanged with a nearby Mg, or in a further void, between cations. Low-lying results were relaxed at neighbouring charges too. The promising ones were relaxed with r²SCAN+rVV10 too, and were to count only where they lay over 0.05 eV below the best other structure. In VASP's runs with r²SCAN+rVV10, those led to a lower structure than the rest of the search did, by 0.23 eV at +2 and 0.25 eV at 0. At +2, +1 and 0 the hybrid was run both on the best of those structures and on the best other one, and took the lower by its own energies. At +1 that is the first of the two, which isn't r²SCAN+rVV10's choice. At +2 this Cd has taken the place of one Mg, and lies 0.12 Å from that site. So the defect is there really Cd on Mg's site, with an interstitial Mg 3.38 Å away. At +2 that Mg has 4 Te at 2.81 Å and 6 Cd at 3.38 to 3.41 Å. At +1 and 0 this Cd still lies between the sites, and has taken no other element's. No barrier between the forms was calculated, so a higher one may persist, with other levels. Not every stable charge has that form, and a level between two forms holds only in equilibrium, since the atoms have to change places. At +1 two structures with this Cd as an ordinary interstitial are about equally low, so which of them the defect takes is uncertain. The distortions that might trap a carrier at +2 were sought only on the Cd and the atoms nearest it, which needn't include the displaced Mg. Once this Cd has the site of one Mg, and that atom lies about 5.0 Å away or more, the two are taken as separate defects, and aren't counted here. Those may together cost less."]}, "run_times": {"this_property": ["Our DFT code, r²SCAN single point, 2 runs (8 atoms): 6 s (32 k-points) and 13 s (128 k-points) on 4 vCPUs (AMD EPYC).", "Our DFT code, r²SCAN single point with band energies, 3 runs (8 atoms): from 6 s (32 k-points, bands at 10 k-points) to 23 s (32 k-points, bands at 63 k-points) on 4 vCPUs, summing to 42 s.", "Our DFT code, HSE06 single point with band energies (8 atoms, 45 k-points, bands at 1 k-point): 48 s on 16 vCPUs (AMD EPYC).", "Our DFT code, r²SCAN DFPT Γ-point phonons, permittivity and Born charges with their ground state (8 atoms, 54 k-points, 250-point k-mesh for the density and further k-points of its own for the field's response): 3.9 min on 4 vCPUs (AMD EPYC 9R45).", "pydefect, finite-size charge corrections, 19 runs: 2 to 4 s each on 4 vCPUs, summing to 48 s.", "Its runs, timed or not, include those on the perfect crystal, and the semilocal search for the defect's structures."]}}